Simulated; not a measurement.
{"formula": "CoMn2O4", "space_group": "P1", "property": "orbital make-up of the electronic states", "method": {"name": "r²SCAN+U (U = 2.3 eV on Co and 1.7 eV on Mn), with Löwdin's projections of the states", "program": "our DFT code", "known_error": "In our tests on eleven compounds of Cr to Ni, VASP's U, which acts on other orbitals than our DFT code's, gave the d states 1 to 9 points more of the valence edge, in one made the lowest empty state another band's, and moved the d states' centre up by up to 0.4 eV and the anion's p down by up to 0.6 in the five where those were compared, while another choice of orbitals often changes a share by 10 to 60% of itself."}, "notes": ["Our DFT code projects the states on free atoms' orbitals, made orthogonal by Löwdin's method, and our own script averages over energy, so counts and shares are approximate.", "A shell's centre is the mean energy of the middle 80% of its filled states, over all its element's atoms, and its marks are the means around their 10% and 90% points. Its count includes its share of the bonds, so a formally empty shell has one too.", "What a shell has below the lowest energy that is counted, as in the 2s bands of N, O and F, is left out, so its count can be short.", "Energies are from the valence-band top, and states are counted down to −12 eV. A shell may have gaps between its marks, so its centre is a mean and needn't be a level. Weight in a distant band can pull a mark far out, and the centre too.", "The U lowers the filled states of the shell that it acts on and raises the empty ones, so these figures depend on its size.", "The shares of the highest filled and the lowest empty state are means over any states that are degenerate with them. Those within 0.3 eV can differ, since a flatter band nearby can outweigh that state.", "The rest of the states lies in shells that aren't named, such as most elements' outer s, or in no orbital, as between the atoms. Most metals' empty p shells aren't projected on, so their neighbours' counts and shares take in part of that weight.", "The remaining notes are on the crystal's structure and ground state.", "In our tests on oxides, the gap in r²SCAN with a U missed measured ones by 0.5 eV on average, and was about as often too wide as too narrow.", "r²SCAN+U can choose the wrong magnetic order, or give one to a crystal that really has none."], "caution": "The crystal's structure or ground state is in some doubt; see the notes after the results.", "values": {"filled_shells": {"Co 3d": {"electrons_per_atom": 7.1, "centre_eV": -3.29, "lower_mark_eV": -6.0, "upper_mark_eV": -1.0}, "Mn 3d": {"electrons_per_atom": 5.0, "centre_eV": -3.62, "lower_mark_eV": -6.1, "upper_mark_eV": -1.0}, "O 2p": {"electrons_per_atom": 5.1, "centre_eV": -3.93, "lower_mark_eV": -6.2, "upper_mark_eV": -1.4}}, "shares_within_0.3_eV_of_the_valence_band_top_percent": {"O 2p": 48, "Mn 3d": 35, "Co 3d": 14, "the rest": 3}, "shares_within_0.3_eV_of_the_conduction_band_bottom_percent": {"O 2p": 50, "Co 3d": 39, "Mn 3d": 6, "the rest": 5}, "shares_of_the_highest_filled_state_percent": {"O 2p": 48, "Mn 3d": 32, "Co 3d": 18, "the rest": 2}, "shares_of_the_lowest_empty_state_percent": {"O 2p": 48, "Co 3d": 38, "Mn 3d": 8, "the rest": 6}}, "structure": {"cell": {"a": 6.17, "b": 6.175, "c": 8.097, "alpha": 90.05, "beta": 89.9, "gamma": 82.02}, "sites": [["Co", "1a", 0, 0, 0], ["Co", "1a", 0.0002, 0.4991, 0.2494], ["Co", "1a", 0.5017, 0.4995, 0.5024], ["Co", "1a", 0.752, 0.4966, 0.8781], ["Mn", "1a", 0.2486, -0.0002, 0.3741], ["Mn", "1a", 0.2498, 0.5031, 0.8789], ["Mn", "1a", 0.5014, -0.0014, 0.7525], ["Mn", "1a", 0.5035, 0.748, 0.127], ["Mn", "1a", 0.503, 0.2511, 0.1263], ["Mn", "1a", 0.7518, -0.0006, 0.3748], ["Mn", "1a", 1.0014, 0.7459, 0.6247], ["Mn", "1a", 0.9976, 0.2495, 0.6264], ["O", "1a", 0.0074, 0.2334, 0.3868], ["O", "1a", 0.2284, 0.0053, 0.6116], ["O", "1a", 0.2341, 0.5062, 0.6394], ["O", "1a", 0.2683, 0.4931, 0.1158], ["O", "1a", 0.2686, 0.9913, 0.1367], ["O", "1a", 0.4937, 0.7672, 0.3652], ["O", "1a", 0.5097, 0.7246, 0.8908], ["O", "1a", 0.5091, 0.232, 0.365], ["O", "1a", 0.4984, 0.2744, 0.8912], ["O", "1a", 0.733, 0.005, 0.1366], ["O", "1a", 0.7352, 0.5037, 0.1139], ["O", "1a", 0.7669, 0.4932, 0.6415], ["O", "1a", 0.7734, 0.9936, 0.6113], ["O", "1a", 1.0041, 0.7307, 0.8645], ["O", "1a", 0.9942, 0.7649, 0.386], ["O", "1a", 0.9943, 0.2676, 0.8653]], "relaxed_in": "r²SCAN+U (U = 2.3 eV on Co and 1.7 eV on Mn)", "starting_structure": "a calculated one from the Alexandria database"}, "ground_state": {"method": "r²SCAN+U", "program": "our DFT code", "energy_above_hull_meV_per_atom": 29, "magnetic_order": "antiferromagnetic"}, "notes_on_the_results": {"notes": ["The remaining notes are on the crystal's structure and ground state.", "The crystal lies 29 meV per atom above another structure of this formula, one from the Materials Project in space group I4_1/amd.", "The electrons with a U may settle in several states, and this is the lowest that a search found in this cell."]}, "run_times": {"this_property": ["Our DFT code, r²SCAN+U single point with density of states (56 atoms, 45 k-points, 324-point k-mesh for the density of states, spin-polarised): 52 min on 16 vCPUs (Intel Xeon)."]}}